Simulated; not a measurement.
{"formula": "LaPd2As2", "space_group": "I4/mmm", "property": "sound speeds, the Debye temperature, and rough estimates of the thermal conductivity", "method": {"name": "Christoffel's equation for sound, starting from the crystal as relaxed in BLYP", "program": "dft", "in_general": "The elastic constants, from strained cells in the ground state's own method, give the speeds and the Debye temperature. Cahill's model gives the conductivity of a glass, and Slack's formula a rough one for the crystal, with no scattering calculated and the anharmonicity guessed from Poisson's ratio. In our test on 51 measured crystals, with r²SCAN's elastic constants, Slack's was typically off by a factor of 2.6, either way. The ground state's own program gives the stresses. Our own scripts fit the elastic constants to them, and apply the published formulas."}, "caution": "Some of these results are doubtful; see the notes after them.", "structure": {"cell": {"a": 4.467, "c": 10.686}, "sites": [["La", "2a", 0, 0, 0], ["Pd", "4d", 0, 0.5, 0.25], ["As", "4e", 0, 0, 0.3783]], "relaxed_in": "BLYP", "starting_structure": "a calculated one from the Materials Project"}, "values": {"longitudinal_sound_speed_of_a_polycrystal_in_km/s": null, "shear_sound_speed_of_a_polycrystal_in_km/s": null, "Debye_mean_of_the_sound_speeds_in_km/s": null, "highest_sound_speed_in_any_direction_in_km/s": null, "lowest_sound_speed_in_any_direction_in_km/s": null, "acoustic_impedance_of_a_polycrystal_in_MRayl": null, "Debye_temperature_from_the_elastic_constants_in_K": null, "least_lattice_thermal_conductivity_at_300_K_by_Cahill's_model_in_W/(m_K)": null, "lattice_thermal_conductivity_at_300_K_by_Slack's_formula_in_W/(m_K)": null}, "notes_on_the_results": {"notes": ["Sound, from the elastic constants by the DFT code's BLYP: there are no speeds to give.", "Stiffness: a strain of about 2% moves atoms by up to 0.51 Å, too far for the stresses to be taken as linear in it, so there are no reliable elastic constants. The crystal is very soft along that motion, or unstable. Atoms of the site Pd move furthest, one of them roughly along [10−1], under the strain ε₂ = +2%, ε₅ = −3% (x along a and y in the plane of a and b).", "A linear fit to the stresses all the same gives, in GPa, C₁₁ = 88.6, C₁₂ = −14.4, C₁₃ = 64.9, C₃₃ = 111, C₄₄ = 6.8, C₆₆ = 14.4 (atoms relaxed under strains of about 2%, x along a and y in the plane of a and b). By those the crystal would be mechanically unstable. These numbers may be far off, and don't count as results."]}, "run_times": {"this_calculation": ["BLYP relaxation in a fixed cell for the elastic constants, 4 runs (5 atoms, 15×15×15 k-mesh): from 16 s (3 steps) to 2.6 min (14 steps) on 16 vCPUs (AMD EPYC), summing to 4.7 min."]}}